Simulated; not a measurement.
{"formula": "Mg2Rh4GaSn", "space_group": "P4/mmm", "property": "electron–phonon coupling and superconductivity", "method": {"name": "Harmonic phonons and their coupling to the electrons by linear response in PBEsol, with spin–orbit coupling, and then the isotropic Eliashberg equations, with an assumed μ* of 0.13, the conventional value (arXiv:cond-mat/9604124), which we take at the phonons' root mean square energy", "program": "dft", "known_error": "In our tests on 11 heavy superconductors it gave 0.4 to 3.4 times the measured transition temperatures, and typically 0.8 times."}, "notes": ["The mesh of phonons stands for a supercell 12 Å wide. The electrons' smearing of 0.4 eV, with which the phonons were calculated, can hide a weak charge-density wave. For the sums over the Fermi surface, the phonons and their coupling were interpolated onto a much denser mesh.", "A transition temperature of zero means that none was found down to 0.1 K.", "It's in PBEsol since we don't run r²SCAN's linear response with spin–orbit coupling."], "caution": "Some of these results are doubtful; see the notes after them.", "structure": {"cell": {"a": 4.361, "c": 6.174}, "sites": [["Mg", "1a", 0, 0, 0], ["Mg", "1d", 0.5, 0.5, 0.5], ["Rh", "4i", 0, 0.5, 0.2578], ["Ga", "1b", 0, 0, 0.5], ["Sn", "1c", 0.5, 0.5, 0]], "relaxed_in": "r²SCAN", "starting_structure": "a calculated one from the Open Quantum Materials Database"}, "values": {"electron_phonon_coupling_lambda": 0.06, "lambda_by_the_element_that_moves": {"Mg": 0.01, "Rh": 0.03, "Ga": 0.01, "Sn": 0.01}, "three_lowest_branches_share_of_lambda_percent": 23, "most_strongly_coupled_share_of_the_zone_that_gives_half_of_lambda_percent": 27, "superconducting_temperature_K": 0.0, "superconducting_temperature_at_other_mu_star_K": {"0.10": 0, "0.16": 0}, "superconducting_temperature_anisotropic_K": 0.0, "sommerfeld_coefficient_with_phonon_enhancement_mJ_per_K2_per_mol_of_formula_units": 4.3, "states_of_both_spins_at_fermi_level_per_eV_per_atom": 0.21, "plasma_energy_eV": 4.4, "root_mean_square_fermi_speed_1e6_m_per_s": 0.71, "coupling_weighted_logarithmic_mean_phonon_energy_meV": 18, "coupling_weighted_root_mean_square_phonon_energy_meV": 22, "lambda_times_mean_square_phonon_energy_meV2": 29, "phonon_energy_below_which_half_of_lambda_lies_meV": 18, "highest_phonon_energy_meV": 42}, "ground_state": {"method": "r²SCAN", "program": "dft", "energy_above_hull_meV_per_atom": 0, "magnetic_order": "none"}, "notes_on_the_results": {"notes": ["The values aren't for the structure given, but for the one to which it relaxes again in PBEsol without spin–orbit coupling, where its volume is 0.9% smaller.", "With an eighth of the points on the mesh for the Fermi surface, λ comes out 3% higher. The density of states on the mesh for the Fermi surface is 7% above the converged one, so λ is probably about as much too high. The figure that is given for the states at the Fermi level is the converged one, and not the mesh's. There were 2 runs, in which the phonons' mesh, the k-points and the Fermi surface's mesh stood for supercells of the following widths. At 12, 37 and 98 Å, the Fermi surface wasn't well resolved, and λ was 0.061. The run at 12, 37 and 148 Å gave this result. The phonons' own mesh wasn't refined. At q = (0.5, 0, 0), q = (0.5, 0, 0.5), q = (0.5, 0.5, 0) and q = (0.5, 0.5, 0.5) in the reciprocal axes of the cell that is given, where a distortion would double the primitive cell, the phonons are merely interpolated, so an instability there could be missed."]}, "run_times": {"this_property": ["PBEsol single point, 2 runs (8 atoms): 6 s (72 k-points) and 17 s (720 k-points) on 4 vCPUs (Intel Xeon).", "PBEsol relaxation (8 atoms, 360 k-points, 6 steps): 19 s on 4 vCPUs (Intel Xeon).", "PBEsol+SOC DFPT electron–phonon coupling with its ground state, Boltzmann resistivity and Eliashberg equations, 2 runs (8 atoms, 486 k-points, 18-point q-mesh): 47 min (9,216-point fine k- and q-mesh) and 48 min (31,104-point fine k- and q-mesh) on 60 vCPUs (Intel Xeon).", "Together these used 94 vCPU-hours."]}}